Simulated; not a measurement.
{"formula": "AuAlTe2", "space_group": "Ibam", "property": "refractive index and optical absorption", "method": {"name": "r²SCAN+rVV10 by independent particles, moved to HSE06's gap, without excitons, local fields, phonons or spin–orbit coupling", "program": "dft", "known_error": "In our tests on 54 crystals with direct gaps over 1.2 eV, it missed the refractive index measured below the gap by 3% on average, while Abbe numbers were about a quarter too high, and absorption near the edge was often only half the measured."}, "notes": ["Local fields would lower the index and the absorption most for light polarised perpendicular to its layers. In our tests on four layered semiconductors, that index less the one within the layers was 0.2 to 0.6 too high, so a large birefringence may be half the real one, and a small one many times too small or of the wrong sign. If p, d or f levels of Au and Te form a band edge, spin–orbit coupling mixes them, which can brighten a weak or forbidden transition, though not one that parity forbids, and can shrink the spread between polarisations.", "The onsets share the error of HSE06's gap. In our tests on 150 semiconductors to which it gave 1 to 4 eV, HSE06 missed the measured gap by 0.3 eV on average, and was up to about 1 eV too narrow in ionic ones.", "Coordinates of k are in the reciprocal axes of the conventional cell.", "The remaining notes are on the crystal's structure and ground state.", "Without spin–orbit coupling, a narrow gap in r²SCAN+rVV10 of a compound of Sb, Te, Hg or Tl can be too wide as well as too narrow."], "caution": "Some of these results are doubtful; see the notes after them.", "structure": {"cell": {"a": 7.119, "b": 9.928, "c": 6.623}, "sites": [["Au", "4c", 0, 0, 0], ["Al", "4b", 0.5, 0, 0.25], ["Te", "8j", 0.2004, 0.3496, 0]], "relaxed_in": "r²SCAN+rVV10", "starting_structure": "a calculated one from the Open Quantum Materials Database"}, "values": {"refractive_index_at_long_wavelengths": 2.92, "electronic_permittivity": 8.53, "refractive_index_at_589_nm": 3.28, "refractive_index_at_589_nm_by_polarisation": {"along a": 3.46, "along b": 3.11, "along c": 3.28}, "birefringence_at_long_wavelengths": 0.249, "birefringence_at_589_nm": 0.351, "abbe_number": null, "onset_of_direct_absorption_at_1_per_μm_eV": 2.19, "onset_above_band_gap_eV": 0.78, "onset_of_direct_absorption_at_10_per_μm_eV": 2.77, "direct_absorption_at_589_nm_per_μm": 0.88, "efficiency_of_an_ideal_solar_cell_0.5_μm_thick_by_direct_absorption_percent": 18.5}, "ground_state": {"method": "r²SCAN+rVV10", "program": "dft", "energy_above_hull_meV_per_atom": 7, "magnetic_order": "none"}, "notes_on_the_results": {"notes": ["Every transition is moved up by 0.33 eV, which makes the least direct gap 1.41 eV, as in HSE06. That is also its band gap.", "The transition across r²SCAN+rVV10's least direct gap, at the zone-boundary point k = (0, 1, 0), is weak: its Kane energy 2|p|²/m is 0.74 eV, as a mean over polarisations (0.00 along a, 0.00 along b and 2.2 along c). The first transition at that point whose mean Kane energy is 1 eV or more lies 1.22 eV higher.", "Direct absorption that is under 1 per μm, but can still matter in a thick piece, begins at the least direct gap of 1.41 eV.", "Some polarisation reaches 1 per μm at 1.50 eV, and at 2.61 eV all of them do, a spread of 1.11 eV. By axis, it is first reached at 2.40 eV along a, 2.61 eV along b and 1.50 eV along c.", "Up to 8 eV, the mean ε₂, smoothed, has a peak of 16 at 4.6 eV.", "Light of 589 nm lies above the direct gap, so the index there is the real part of a complex one, which we haven't tested and which can change fast with the wavelength. The mean index rises by 0.4100 from 656 to 486 nm, for an Abbe number of 5.6, which doesn't count, since the crystal absorbs at or near those wavelengths.", "Sunlight (AM1.5G) offers 32.5 mA/cm² above the band gap of 1.41 eV, of which a film 500 nm thick on a mirror, with no reflection at its front, absorbs 18.3. With only the radiative loss of a perfect absorber with that gap, a film's efficiency would be 18.5%.", "Spin–orbit coupling, which is left out, narrows the least direct gap by 0.07 eV, and may move the onsets by as much.", "The remaining notes are on the crystal's structure and ground state.", "Learned potentials relaxed some other structures of this formula and put them higher, and DFT didn't calculate them, so one may still be lower."]}, "run_times": {"this_property": ["HSE06 single point (8 atoms, 4×4×4 k-mesh): 16 s on 16 vCPUs (AMD EPYC).", "r²SCAN+rVV10 single point with independent-particle optics, 2 runs (8 atoms, 72 k-points): 26 s (1 k-point for the optics, 14 empty bands) and 2.7 min (42 empty bands) on 4 vCPUs (AMD EPYC).", "Together these used 17 vCPU-minutes."]}}